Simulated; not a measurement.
{"property": "capture of carriers at a defect's level", "host": "α-quartz SiO₂", "formula": "SiO2", "space_group": "P3_221", "defect": "Mg on a site of Si next to an interstitial K", "symbol": "Mg_Si–K_i", "level": "(0/-1)", "series": ["Capture at the levels of Mg_Si–K_i in α-quartz SiO₂", "Capture at the (0/-1) level of Mg_Si in α-quartz SiO₂, alone and with a neighbouring defect", "Capture at the (0/-1) level of K_i in α-quartz SiO₂, alone and with a neighbouring defect"], "method": "Every value is calculated by DFT, and not measured, in our plane-wave PAW DFT code. Each is under its method's name: the screened hybrid HSE06; DD-r²SCAN, which is r²SCAN with a share of 1/ε∞ = 0.417 of unscreened exact exchange; the middle-range hybrid HISS; or plain r²SCAN, whose gap is too narrow. The cell has 144 sites, on r²SCAN's lattice, with one mean-value k-point and smooth cutoffs centred on 510 eV (HSE06 and HISS) and 540 eV (DD-r²SCAN and r²SCAN). Each charge's start came from a search of many sites, shapes and spins in r²SCAN and HSE06, on an earlier build. HSE06 relaxed those starts. To find two states that a downhill path joins, one charge's structure is then given the other charge and relaxed. Each method relaxed both states at those spins, and followed each along the line through the minima, with closed shells kept unpolarised. Lower electronic states were searched for at both minima's structures, and not at the other points. The points take a looser SCF tolerance than the default, which moved a test's energy by under 0.2 meV. Where the carrier leaves its orbital on the defect, the difference of the two curves is extended as a straight line. Levels have Kumagai and Oba's correction (Phys. Rev. B 89, 195205), and count from that method's own band edges. The ions beyond the cell are added, as a second vibration that a point charge displaces, to the relaxation energies, Huang–Rhys factors, light, barriers and cross-sections. Cross-sections follow Alkauskas, Yan and Van de Walle (Phys. Rev. B 90, 075202), on each method's anharmonic curves. All take HSE06's electron–phonon coupling with the bands within 26 meV of the edge, uncorrected for the cell's charge, and a point charge's Sommerfeld factor at HSE06's harmonic mean mass. That analysis is by our own code. There is no spin–orbit coupling, dispersion term, vibrational entropy or narrowing of the gap by vibrations.", "lab_check": {"result": "This kind missed most of the marks that were set before it was compared with measurements. Only its levels passed. The figures are HSE06's, mostly for Si, Ge and GaN, and no gate oxide or silicon nitride was checked.", "levels": "Passed in HSE06 and DD-r²SCAN, and missed in the other two. 55 of 57 were found, and missed by 0.13 eV on average (10% of the gap), and by up to 0.67. DD-r²SCAN's missed by 0.13, HISS's by 0.18 and r²SCAN's by 0.28. Differences within a host missed by 0.14 eV, which is 90% of their mean size, though those over 0.2 eV had the right sign in 93% of pairs. The only three in oxides (Ga₂O₃ and ZnO) were all about 0.4 eV too shallow (34 to 71% of their depth). HSE06's gaps of GaN and AlN are 8% too narrow, and the other hybrids' 5 to 16% too wide. Oxides' gaps may be further off.", "relaxation_energies": "Missed. 20 were too large by 0.17 eV on average (53% of the measured mean), as an offset and not a factor, and the other hybrids' were larger still. In GaN about 0.07 eV of that comes from how the measured ones are defined. Changes within a host were good to 28%, and those over 0.1 eV had the right sign in 96% of pairs. Ten phonon energies were 37% too low, largely as they leave out the ions beyond the cell.", "light": "Missed. All 16 energies were too low, by 0.45 eV on average (17%; DD-r²SCAN's missed by 12% and HISS's by 11%) and by up to 1.3 in ZnO, though changes over 0.2 eV within a host all had the right sign. Ten widths in GaN were within 11% on average, but their order was unreliable.", "cross_sections": "Missed badly. 30 of 44 got a value. The 16 that release under three times their relaxation energy were off by a median factor of 10, and by up to 10⁵. The other 14 were off by a median factor of about 6,000, and by up to 10¹⁰ or more, nearly all too low, as were all 7 at attractive centres.", "barriers": "Missed. The cross-sections' own had a value for only 11, which missed by 0.02 eV on average, or as much as their size. Of the 16 classical barriers on the curves, 8 were under 0.1 eV, and the rest were 0.12 to 2.3 eV. So a high barrier or a small cross-section here doesn't show that the real capture is slow."}, "known_error": "A random sample, of 69 levels of 25 defects, was repeated in HSE06 in a cell about twice as large, at one k-point. In gaps over 2 eV the levels moved by 0.3% of the gap on average, the relaxation energies by 1.5% of their mean and the barriers by 5% of theirs. In narrower gaps those were 1.3%, 7% and 27%, the last mostly in a few cases. Cross-sections typically moved under twofold, but at worst by over 10⁵ (in Ge). By the later, fuller set of those repeats, about one in nine distances between the minima, and one in seven Huang–Rhys factors, moved by 10% or more. Searching 26 crossings in all coordinates changed their barriers by about 20% of their mean, and lowered 5 by over 0.1 eV. In a small cell, VASP's HSE06 repeated 172 sums of the two relaxation energies to 0.3% of their mean in the wider gaps, and to 0.5% in the narrower. In one more it ended in another electronic state, and was 55% higher. A barrier that rests on an extended curve is rough. Searching 61 defects again, with three times the random moves, found a lower state at 7 of their 183 stable charges (4%).", "definitions": "Q is the mass-weighted distance along the straight line from the higher charge's minimum (x = 0) to the lower's (x = 1). A charge's relaxation energy is its energy at the other's structure above its own minimum. Its phonon energy is from the cell's curvature along Q about that minimum, and its Huang–Rhys factor counts the phonons in its relaxation. A barrier on the curves is the least classical energy at which the two states meet, with the carrier at its band's edge. Tunnelling or a crossing off the line can make a real activation energy far lower, and a repulsive centre's field adds to it. Marcus's is (released − λ)²/4λ, for the mean relaxation energy λ, where the two are within twofold. A capture is inverted if it releases more than the final charge's relaxation energy. Light's energies are vertical ones, between the level and that band's edge. They're given where they lie in the gap and both charges keep the carrier on the defect, and don't show that it glows. A width is at half height, for a Gaussian. It takes one vibration along the line for all those in the cell, and so is narrower than they would give wherever soft and stiff ones both take part. A cross-section is for direct capture by many phonons alone, into one final structure, and is the coefficient over √(3kT/m), with the density-of-states mass. It leaves out capture through excited or hydrogen-like states, other vibrations, Auger capture and light, so a real one can be far larger. The carrier is taken to be in its band, though many oxides trap holes by themselves. A host's atom between the sites, with an empty site beside it, has sometimes just swung aside by about 1 Å, with its bonds whole. A small v is a vacancy.", "notes_with_values_in_HSE06_unless_they_name_another_method": ["Some of these results are doubtful; see the notes after them."], "band_gap_eV": {"HSE06": 7.82, "DD-r²SCAN": 10.58, "HISS": 8.97, "r²SCAN": 6.61}, "level_above_valence_band_eV": {"HSE06": 2.24, "DD-r²SCAN": 4.02, "HISS": 2.87, "r²SCAN": 1.57}, "distance_between_the_minima_u½Å": {"HSE06": 5.55, "DD-r²SCAN": 3.09, "HISS": 3.2, "r²SCAN": 4.45}, "longest_move_of_an_atom_Å": {"HSE06": 0.49, "DD-r²SCAN": 0.21, "HISS": 0.21, "r²SCAN": 0.35}, "part_of_each_relaxation_energy_from_ions_beyond_the_cell_eV": 0.33, "states": [{"charge": 0, "net_spin_μB": 1, "structure_in_HSE06": "One K lies between the sites, with 9 O at 2.43 to 3.07 Å, 1 Mg at 2.79 Å and 2 Si at 3.02 to 3.09 Å. One Mg lies 0.71 Å from a 4-fold site of Si, with 4 O at 1.82 to 2.05 Å. Those two atoms are 2.79 Å apart. Only an atom's twelve nearest neighbours are counted, and others may be as near as the last.", "relaxation_energy_eV": {"HSE06": 1.05, "DD-r²SCAN": 1.52, "HISS": 1.44, "r²SCAN": 0.72}, "phonon_energy_meV": {"HSE06": 19, "DD-r²SCAN": 31, "HISS": 30, "r²SCAN": 17}, "Huang_Rhys_factor": {"HSE06": 40.0, "DD-r²SCAN": 40.0, "HISS": 40.0, "r²SCAN": 26.0}}, {"charge": -1, "net_spin_μB": 0, "structure_in_HSE06": "One K lies between the sites, with 9 O at 2.39 to 3.01 Å, 1 Mg at 2.78 Å and 1 Si at 3.02 Å. One Mg lies 0.57 Å from a 4-fold site of Si, with 4 O at 1.85 to 1.95 Å. Those two atoms are 2.78 Å apart.", "relaxation_energy_eV": {"HSE06": 1.76, "DD-r²SCAN": 1.64, "HISS": 1.62, "r²SCAN": 1.34}, "phonon_energy_meV": {"HSE06": 20, "DD-r²SCAN": 36, "HISS": 34, "r²SCAN": 21}, "Huang_Rhys_factor": {"HSE06": 73.0, "DD-r²SCAN": 39.0, "HISS": 40.0, "r²SCAN": 51.0}}], "electron_capture": {"reaction": "Mg_Si–K_i(0) + e⁻ → Mg_Si–K_i(-1)", "centre": "neutral", "energy_released_eV": {"HSE06": 5.58, "DD-r²SCAN": 6.56, "HISS": 6.1, "r²SCAN": 5.04}, "barrier_rests_on_an_extended_curve_in": "r²SCAN", "barrier_on_the_curves_eV": {"DD-r²SCAN": "over 2.5", "HISS": "over 2.5"}, "Marcus's_barrier_eV": {"HSE06": "over 2.5", "DD-r²SCAN": "over 2.5", "HISS": "over 2.5", "r²SCAN": "over 2.5"}, "emitted_light_eV": {"HSE06": 3.82, "DD-r²SCAN": 4.92, "HISS": 4.48, "r²SCAN": 3.7}, "its_width_at_0_K_eV": {"HSE06": 0.64, "DD-r²SCAN": 0.68, "HISS": 0.68, "r²SCAN": 0.61}, "absorbed_light_that_frees_the_carrier_eV": {"HSE06": 6.63, "DD-r²SCAN": 8.08, "HISS": 7.55, "r²SCAN": 5.76}, "doubts_on_the_cross_section": "In HSE06 the capture releases over three times its relaxation energy, where one vibration gives far too little, and other routes usually take over.", "direct_multiphonon_cross_section_at_300_K_cm²": {"HSE06": "under 1e-24", "r²SCAN": "under 1e-24"}, "in_HSE06": {"coupling_eV_per_u½Å": 0.029, "coupling_taken_at": "Mg_Si–K_i(-1)", "Sommerfeld_factor_at_300_K": 1.0}}, "hole_capture": {"reaction": "Mg_Si–K_i(-1) + h⁺ → Mg_Si–K_i(0)", "centre": "attractive", "energy_released_eV": {"HSE06": 2.24, "DD-r²SCAN": 4.02, "HISS": 2.87, "r²SCAN": 1.57}, "barrier_rests_on_an_extended_curve_in": "DD-r²SCAN and HISS", "barrier_on_the_curves_eV": {"HSE06": "not found, as the level stops moving", "r²SCAN": "not found, as the level stops moving"}, "Marcus's_barrier_eV": {"HSE06": 0.12, "DD-r²SCAN": 0.94, "HISS": 0.29, "r²SCAN": 0.07}, "emitted_light_eV": {"HSE06": 1.19, "DD-r²SCAN": 2.5, "HISS": 1.43, "r²SCAN": 0.85}, "its_width_at_0_K_eV": {"HSE06": 0.49, "DD-r²SCAN": 0.65, "HISS": 0.61, "r²SCAN": 0.49}, "absorbed_light_that_frees_the_carrier_eV": {"HSE06": 4.01, "DD-r²SCAN": 5.66, "HISS": 4.49, "r²SCAN": 2.91}, "no_cross_section": "The curves give none."}, "agreement_between_methods": {"the_level_lies": {"in the gap's lower half": "HSE06, DD-r²SCAN, HISS and r²SCAN"}, "the_lower_barrier_on_the_curves_is": {"the hole's": "DD-r²SCAN and HISS"}, "the_electron's_capture_is": {"inverted": "HSE06, DD-r²SCAN, HISS and r²SCAN"}, "the_hole's_capture_is": {"inverted": "HSE06, DD-r²SCAN, HISS and r²SCAN"}, "range_of_λ_among_the_hybrids_as_percent_of_its_mean": 11}, "atoms_in_HSE06": {"orbital_that_takes_the_carrier": "By Löwdin's projections at x = 0.4 and one k-point, which can make like atoms differ, it has 52% on O2 (mostly p) and 33% on O4 (mostly p), and 1% on the half of the atoms that is furthest from the defect.", "bonds_and_near_distances_that_change_most_Å_from_0_to_-1": ["O2–O4 2.35 → 2.98", "O4–Mg1 2.045 → 1.929", "Si1–O2 1.628 → 1.553", "O5–K1 2.778 → 2.844", "O4–Si2 1.608 → 1.548", "O3–Mg1 1.887 → 1.947", "O6–K1 3.073 → 3.014"], "columns": "atom | place at x = 0, in Å from the defect's middle | move to x = 1, in Å | moments at x = 0 and 1, in μB | Bader charges likewise", "nearest_atoms": ["K1 | -0.82 0.86 0.73 | 0.01 0.05 0.04 | 0.01 0.00 | 0.84 0.83", "Mg1 | 0.82 -0.86 -0.73 | 0.24 0.18 0.17 | 0.01 0.00 | 1.76 1.75", "O1 | -0.23 -1.83 0.40 | 0.08 0.04 -0.05 | 0.00 0.00 | -1.66 -1.66", "O2 | 2.68 -0.90 -0.95 | -0.03 -0.36 -0.33 | 0.54 0.00 | -1.19 -1.66", "O3 | -0.35 0.24 -1.73 | 0.09 0.02 0.09 | 0.00 0.00 | -1.65 -1.65", "O4 | 1.58 0.52 0.56 | -0.01 0.14 0.16 | 0.34 0.00 | -1.35 -1.65", "O5 | 0.86 2.64 2.05 | -0.02 0.14 0.10 | 0.01 0.00 | -1.67 -1.68", "Si1 | 3.42 -0.12 -2.17 | -0.06 -0.17 -0.08 | 0.02 0.00 | 3.33 3.32", "O6 | -0.41 3.53 -0.73 | -0.03 -0.03 0.01 | 0.00 0.00 | -1.67 -1.68", "Si2 | 2.12 1.74 1.47 | -0.04 0.10 0.12 | 0.02 0.00 | 3.33 3.33", "O7 | 3.37 -1.19 -3.38 | 0.18 0.16 -0.31 | 0.04 0.00 | -1.66 -1.68"]}, "curves_in_HSE06": {"columns": "x | Q in u½Å | the cell's energy in eV above its own minimum, of Mg_Si–K_i(0) | of Mg_Si–K_i(-1). Brackets mark a point that the curve leaves out, as one charge's electrons are changing their state there or before it, and a dash one that wasn't obtained.", "points": ["-1.08 | -6.01 | 2.637 | 8.399", "-0.84 | -4.67 | 1.435 | 6.081", "-0.59 | -3.29 | 0.637 | 4.203", "-0.35 | -1.95 | 0.200 | 2.824", "0.00 | 0.00 | 0.000 | 1.429", "0.20 | 1.11 | 0.048 | 0.894", "0.40 | 2.22 | 0.172 | 0.501", "0.60 | 3.33 | 0.343 | 0.226", "0.80 | 4.44 | 0.533 | 0.058", "1.00 | 5.55 | 0.719 | 0.000", "1.31 | 7.29 | 1.072 | 0.159", "1.60 | 8.88 | (1.585) | 0.620", "1.89 | 10.47 | – | 1.410", "2.19 | 12.13 | – | 2.601"]}, "host_crystal": {"primitive_cell_Å": ["4.9192 0.0000 0.0000", "-2.4596 4.2602 0.0000", "0.0000 0.0000 5.4160"], "supercell_matrix": [[-2, 1, 0], [-2, -3, 0], [2, 1, 2]], "nearest_image_Å": 13, "means_over_directions_in_r²SCAN": {"optical_permittivity": 2.4, "static_permittivity": 4.5, "mean_longitudinal_optical_phonon_meV": 124}, "masses_of_one_band_and_valley_in_HSE06": {"electron": {"density_of_states": 0.49, "harmonic_mean": 0.49}, "hole": {"density_of_states": 4.2, "harmonic_mean": 3.0}}}, "notes_on_the_results": {"notes_with_values_in_HSE06_unless_they_name_another_method": ["In HSE06 and r²SCAN the level stops moving along the line before it reaches the valence band. An excited state, which an extended curve may follow, or other motions could still take it there, so this doesn't show that holes are captured slowly.", "In HSE06 the carrier moves to other atoms on the way to the valence band, and the curves follow it. Its first orbital might still reach the band.", "In DD-r²SCAN and HISS an atom ended over 0.25 Å from its start, so the values are for another structure than HSE06's.", "A level that involves a strongly relaxed state can depend on the cell. "]}, "run_times": ["HSE06 relaxation and search for lower electronic states in our DFT code, 3 runs (145 atoms): 18 to 39 s each on one H100.", "HSE06 in our DFT code: both charges' relaxations, the points of both curves, and the searches for lower electronic states (145 atoms): 154 s on one H100.", "HSE06 relaxation of the perfect supercell, and band edges in the primitive cell, in our DFT code (144 atoms): 15 s on one H200.", "HSE06 electron–phonon couplings with the band edges in our DFT code (145 atoms): 116 s on one H100.", "DD-r²SCAN in our DFT code: both charges' relaxations, the points of both curves, and the searches for lower electronic states (145 atoms): 227 s on one H100.", "DD-r²SCAN relaxation of the perfect supercell, and band edges in the primitive cell, in our DFT code (144 atoms): 14 s on one H200.", "HISS in our DFT code: both charges' relaxations, the points of both curves, and the searches for lower electronic states (145 atoms): 183 s on one H100.", "HISS relaxation of the perfect supercell, and band edges in the primitive cell, in our DFT code (144 atoms): 24 s on one H200.", "r²SCAN in our DFT code: both charges' relaxations, the points of both curves, and the searches for lower electronic states (145 atoms): 561 s on 32 vCPUs (Intel Xeon 6975P-C).", "r²SCAN relaxation of the perfect supercell, and band edges in the primitive cell, in our DFT code (144 atoms): 10 s on 32 vCPUs (AMD EPYC)."]}